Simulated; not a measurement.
{"formula": "CoSnO3", "space_group": "R-3", "property": "lattice thermal conductivity", "of": {"temperature_K": 300}, "method": {"name": "the phonons' Boltzmann equation with three-phonon, four-phonon and isotope scattering but none by spins, and wave-like tunnelling between branches, on forces from r²SCAN+U", "program": "The DFT code, phono3py 4.13 and FourPhonon 1.3, with our own scripts for the force constants", "known_error": "In our test of r²SCAN near 300 K on 44 crystals that are bonded in three dimensions, it lay typically 13% above single crystals' measured values and 50% above polycrystals', and one in ten was off by a factor of 2. None of those was a metal or a magnet, or held hydrogen."}, "notes": ["The conductivity is a mean over directions, for the perfect lattice as it is at 0 K, whether or not that survives to this temperature.", "The force constants were fitted to the forces in 70 randomly displaced supercells, with Born charges found by perturbation theory with PBEsol+U, on the crystal as relaxed in that, with a U of 3.32 eV on Co.", "The forces are those of the antiferromagnetic state that was calculated, at 0 K. Heat that the spins carry is left out, and so is their scattering of phonons. That scattering would lower the lattice's part, above all where the spins are disordered. In our test at 300 K, MnF₂, MnO and MnTe, and NiO and Fe₂O₃ with a U, came out at 0.7 to 1.4 times their measured conductivities, but Cr₂O₃ at 3.4 times.", "The strongest bonds set the cubic forces' share, which says little of a loosely held atom.", "The carriers' medians are weighted by the heat that each mode carries, and that of the free path needn't be the product of the other two. These medians follow whichever modes still carry the heat, so more scattering can raise them.", "Branches are counted from the lowest at each wavevector.", "The phonons' mesh has 1,089 wavevectors, and a listed mode's share of the heat is that of all its equivalent wavevectors together. The modes nearest Γ also stand for the longer waves that the mesh misses, so their shares, and those of the lowest frequencies, depend on the mesh.", "Tunnelling between branches is in the conductivity, and is left out of the shares of the heat and of the medians.", "The crystal is taken as perfectly ordered, and any mixing of its elements on one kind of site, as in a solid solution, would usually lower the conductivity, and greatly if their masses differ widely.", "The heat capacity and the diffusivity too are the vibrations' alone.", "Wavevectors q are in the reciprocal axes of the conventional cell.", "The values leave out spin–orbit coupling.", "The remaining notes are on the crystal's structure and ground state.", "In our tests on oxides, the gap in r²SCAN with a U missed measured ones by 0.5 eV on average, and was about as often too wide as too narrow.", "r²SCAN+U can choose the wrong magnetic order, or give one to a crystal that really has none."], "values": {"conductivity_W_per_m_K": 11, "conductivity_by_axis_W_per_m_K": {"a": 12, "b": 12, "c": 10}, "isotopically_pure_conductivity_W_per_m_K": 11, "conductivity_in_100_nm_grains_W_per_m_K": 6.0, "conductivity_by_axis_within_one_100_nm_grain_W_per_m_K": {"a": 6.3, "b": 6.3, "c": 5.2}, "frequency_below_which_heat_is_carried_in_100_nm_grains_cm-1": {"50%": 88, "90%": 221}, "percent_of_heat_by_the_lowest_three_branches_in_100_nm_grains": 71, "lattice_thermal_diffusivity_mm2_per_s": 4.0, "isochoric_heat_capacity_MJ_per_m3_K": 2.81, "heat_carriers": {"median_free_path_nm": 86, "median_speed_km_per_s": 3.3, "median_lifetime_ps": 19, "percent_of_heat_capacity_that_carries_half_the_heat": 0.57}, "frequency_below_which_heat_is_carried_cm-1": {"50%": 62, "90%": 182}, "percent_of_heat_by_frequency_cm-1": {"0 to 25": 10, "25 to 50": 32, "50 to 75": 17, "75 to 100": 20, "100 to 125": 6, "125 to 150": 2, "150 to 175": 3, "175 to 200": 4, "200 to 225": 2, "over 225": 5}, "percent_of_heat_by_branch": {"1": 16, "2": 44, "3": 24, "4": 2, "5": 1, "6": 2, "7 to 30": 11}, "modes_that_carry_the_most_heat": [{"branch": 3, "at": "q = (1/11, 0, 0)", "equivalent_wavevectors": 6, "frequency_cm-1": 45, "speed_km_per_s": 6.8, "lifetime_ps": 59, "percent_of_heat": 8.0}, {"branch": 2, "at": "q = (1/11, 0, 0)", "equivalent_wavevectors": 6, "frequency_cm-1": 23, "speed_km_per_s": 3.5, "lifetime_ps": 200, "percent_of_heat": 7.2}, {"branch": 2, "at": "q = (1/11, 0, 1/3)", "equivalent_wavevectors": 6, "frequency_cm-1": 36, "speed_km_per_s": 3.4, "lifetime_ps": 160, "percent_of_heat": 5.8}, {"branch": 2, "at": "q = (0, 1/11, 1/3)", "equivalent_wavevectors": 6, "frequency_cm-1": 36, "speed_km_per_s": 3.4, "lifetime_ps": 120, "percent_of_heat": 4.4}, {"branch": 3, "at": "q = (0, 0, 1/3)", "equivalent_wavevectors": 2, "frequency_cm-1": 46, "speed_km_per_s": 5.7, "lifetime_ps": 74, "percent_of_heat": 3.3}, {"branch": 3, "at": "q = (1/11, 1/11, 0)", "equivalent_wavevectors": 6, "frequency_cm-1": 78, "speed_km_per_s": 6.5, "lifetime_ps": 18, "percent_of_heat": 1.9}, {"branch": 3, "at": "q = (1/11, 0, 1/3)", "equivalent_wavevectors": 6, "frequency_cm-1": 62, "speed_km_per_s": 5.9, "lifetime_ps": 17, "percent_of_heat": 1.8}, {"branch": 2, "at": "q = (1/11, 1/11, 0)", "equivalent_wavevectors": 6, "frequency_cm-1": 39, "speed_km_per_s": 3.4, "lifetime_ps": 66, "percent_of_heat": 1.8}], "heat_capacity_weighted_anharmonic_linewidth_percent_of_frequency": 1.6, "cubic_forces_at_classical_thermal_displacements_percent_of_harmonic": 14, "four_phonon_percent_of_heat_carrying_phonons_scattering": 5, "tunnelling_percent_of_conductivity": 2}, "structure": {"cell": {"a": 5.306, "c": 14.064}, "sites": [["Co", "6c", 0, 0, 0.1398], ["Sn", "6c", 0, 0, 0.3518], ["O", "18f", 0.0079, 0.3046, 0.2517]], "relaxed_in": "r²SCAN+U (U = 2.3 eV on Co)", "starting_structure": "a calculated one from the Materials Project"}, "ground_state": {"method": "r²SCAN+U", "program": "dft", "energy_above_hull_meV_per_atom": 26, "magnetic_order": "antiferromagnetic"}, "notes_on_the_results": {"notes": ["The conductivity would be 5% higher without four-phonon scattering, and unchanged in the relaxation-time approximation.", "Our own correction for the longest sound waves, which phono3py's mesh samples poorly, gives 15% of the conductivity.", "The grains' walls are taken to scatter every phonon. The conductivity in grains includes 0.28 W/(m K) of tunnelling, which was calculated again with the walls' scattering added to the modes' widths. The values by axis within one grain include tunnelling.", "By the fitted force constants, the lowest optical mode at Γ is 139 cm⁻¹, moving the atoms mostly along c, with 61% of its kinetic energy on Sn and 37% on Co; and the lowest mode of the waves that double the cell, at q = (0, 0, 3/2), is 81 cm⁻¹, moving the atoms mostly perpendicular to c, with 72% of its kinetic energy on Sn and 19% on O. A mode can be low because its atoms are heavy, so these shares needn't show which atom is held most loosely.", "A separate calculation of its harmonic spectrum, by frozen waves, found no imaginary mode at its own wavevectors."]}, "run_times": {"this_property": ["Drawing of randomly displaced supercells: 2 s on 4 vCPUs (Intel Xeon).", "r²SCAN+U single point, 74 runs (spin-polarised): from 17 s (60 atoms, 6 k-points) to 2.0 min (100 atoms, 3 k-points) on 16 vCPUs, summing to 67 min.", "PBEsol+U single point, 4 runs (20 atoms, spin-polarised): from 8 s to 10 s (both of those: 32 k-points, light settings) on 4 vCPUs (AMD EPYC), summing to 38 s.", "PBEsol+U single point (20 atoms, 196 k-points, spin-polarised): 11 s on 16 vCPUs (AMD EPYC).", "PBEsol+U search for the lowest filling of the orbitals, 2 runs (20 atoms, 16 k-points, spin-polarised, light settings): 3 to 26 s each on 4 vCPUs (AMD EPYC).", "PBEsol+U relaxation (20 atoms, 49 k-points, spin-polarised, 6 steps): 9 s on 16 vCPUs (AMD EPYC).", "PBEsol+U single point with band energies, 2 runs (20 atoms, 196 k-points, spin-polarised): 7 s (bands at 6 k-points) and 13 s (bands at 46 k-points) on 16 vCPUs (AMD EPYC).", "PBEsol+U DFPT permittivity and Born charges with their ground state (20 atoms, 108 k-points, 256-point k-mesh for the field's response in a reduced basis, spin-polarised): 4.5 min on 32 vCPUs (AMD EPYC).", "phono3py and FourPhonon, phonon Boltzmann transport with three-phonon scattering and randomly sampled four-phonon processes, after a fit of force constants to given forces (10 atoms, 1,089 three-phonon q-points): 3.7 min on 16 vCPUs (Intel Xeon).", "Together these used 22 vCPU-hours."]}}